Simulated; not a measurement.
{"formula": "BaMgCr2O8", "space_group": "P-3m1", "property": "elastic stiffness", "method": {"name": "r²SCAN, from the stresses under strains of about 1% with the atoms relaxed, at 0 K", "program": "dft", "known_error": "In our tests of r²SCAN on semiconductors and insulators without moments, the bulk modulus was typically 6% from the measured one (167 crystals), and the shear modulus 4%, mostly too high (57)."}, "notes": ["The constants are the independent ones, in Voigt's notation, with x along a and y in the plane of a and b.", "The first three moduli are a polycrystal's, as Hill's means of Reuss's and Voigt's bounds, and they give the sound speeds and the Debye temperature. The hydrostatic bulk modulus is a single crystal's, in the limit of zero pressure. The minimum conductivity is Cahill's estimate of what vibrations alone would carry in the same solid fully disordered, at high temperature, and isn't the crystal's.", "An elastically stable crystal can still have unstable vibrations.", "The remaining notes are on the crystal's structure and ground state.", "In a chromate or an alkali metal's vanadate, the gap in r²SCAN can be too wide, as four were by 15 to 23% in our tests."], "values": {"bulk_modulus_GPa": 64.5, "shear_modulus_GPa": 28.6, "young_modulus_GPa": 74.8, "poisson_ratio": 0.31, "elastically_stable": true, "elastic_constants_GPa": {"C11": 118, "C12": 57.3, "C13": 39.6, "C33": 85.3, "C44": 29.4, "C14": 10.0}, "density_g_per_cm3": 3.52, "hydrostatic_bulk_modulus_GPa": 63.0, "bulk_modulus_bounds_GPa": [63.0, 66.0], "shear_modulus_bounds_GPa": [27.1, 30.1], "universal_anisotropy_index": 0.61, "bulk_over_shear_modulus": 2.26, "young_moduli_along_x_y_z_GPa": [77.5, 77.5, 67.4], "linear_compressibilities_along_x_y_z_per_TPa": [3.87, 3.87, 8.13], "longitudinal_sound_speed_km_per_s": 5.4, "transverse_sound_speed_km_per_s": 2.85, "mean_sound_speed_km_per_s": 3.18, "debye_temperature_K": 381, "minimum_lattice_thermal_conductivity_W_per_m_K": 1.0}, "structure": {"cell": {"a": 5.441, "c": 7.231}, "sites": [["Ba", "1a", 0, 0, 0], ["Mg", "1b", 0, 0, 0.5], ["Cr", "2d", "1/3", "2/3", 0.2488], ["O", "2d", "1/3", "2/3", 0.0237], ["O", "6i", 0.1681, 0.8319, 0.3195]], "relaxed_in": "r²SCAN", "starting_structure": "a calculated one from the Alexandria database"}, "ground_state": {"method": "r²SCAN", "program": "dft", "energy_above_hull_meV_per_atom": 5, "magnetic_order": "none"}, "run_times": {"this_property": ["r²SCAN relaxation in a fixed cell for the elastic constants, 4 runs (12 atoms, 108 k-points): from 11 s (5 steps) to 12 s (6 steps) on 16 vCPUs (AMD EPYC), summing to 47 s.", "r²SCAN relaxation in a fixed cell for the elastic constants (12 atoms, 108 k-points, 4 steps): 16 s on 4 vCPUs (AMD EPYC).", "Together these used 14 vCPU-minutes."]}}